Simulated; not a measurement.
{"property": "energy of a planar fault", "host": "Ni3Si", "host_structure": "L1₂", "fault": "complex stacking fault on (1 1 1), with a shift of 1/6[1 1 -2]", "series": ["The complex stacking fault on (1 1 1), with a shift of 1/6[1 1 -2] in L1₂ crystals", "Planar faults in L1₂ Ni3Si"], "definition": "The energy is the excess over the perfect crystal, for each unit of the fault's area.", "method": "r²SCAN, with plane waves and PAW, in a periodic cell with no vacuum. The learned potential PET-MAD relaxed 4 shaken starts. None of those settled as this fault. r²SCAN relaxed the ideal structure, with the atoms and the cell's third vector free. No atom was added or removed. ", "known_errors": "This method missed its check against measurements. On 15 faults in eight ordered metals the median error was 41% (57 mJ/m²), 13 were too high, seven of them twofold or more, and only 52 of 75 pairs were in the right order. Cells half as long again moved 14 faults' energies by 1.2 mJ/m² (0.5%) on average, and at most by 9 (2.5%). A search with about three times the starts changed none of 19 boundaries drawn at random. A metal's expansion is an estimate, corrected by the finer mesh's stress and a guessed stiffness, and can differ by 0.05 Å from its relaxed structure's.", "fault_energy_mJ_per_m2": null, "no_result": "It isn't stable in r²SCAN in this cell: it slid to another structure, or to the perfect crystal.", "starts_on_the_coarser_mesh_r2SCAN": [{"start": "the ideal structure", "atoms": 48, "energy_mJ_per_m2": 0.1, "sideways_move_from_the_ideal_ang": 1.42, "ended": "as another structure"}], "perfect_crystal_r2SCAN": {"space_group": "Pm-3m (221)", "unstrained_cell_to_which_the_indices_refer": {"a_ang": 3.464, "b_ang": 3.464, "c_ang": 3.464, "alpha": 90.0, "beta": 90.0, "gamma": 90.0}, "bulk_modulus_at_fixed_shape_and_sites_GPa": 240, "atoms": [{"element": "Ni", "neighbours_ang": "8 Ni at 2.450, 4 Si at 2.450", "bader_charge_e": -0.16}, {"element": "Si", "neighbours_ang": "12 Ni at 2.450", "bader_charge_e": 0.48}]}, "run_times": ["r²SCAN relaxation of the perfect crystal, in the DFT code (4 atoms): 31 s on 8 vCPUs (AMD EPYC).", "a search of a boundary's structures on the learned potential PET-MAD (48 atoms): 32 s on 16 vCPUs (AMD EPYC).", "r²SCAN relaxation of a fault, with single points of it and of the perfect crystal, in the DFT code (48 atoms): 554 s on 16 vCPUs (AMD EPYC)."]}